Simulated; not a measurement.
{"material": "amorphous SiO₂/largely crystalline HfO₂ with an oxide layer of 50% Na and 50% Tc, at 10.9×10¹⁴ cations/cm²", "family": "thinner and thicker dipole layers between amorphous silica and largely crystalline hafnia", "design": {"dopant": "Na", "codopant": "Tc", "share": 50, "cations": 12}, "added_cations_1e14_per_cm2": {"Na": 5.44, "Tc": 5.44}, "method": "Learned potentials made this structure. NEP89 quenched the two films, and PET-MAD relaxed them, and then, with every mass set to 25 u, melted the middle of the stack at 5000 K, held it at 3200 K for 4.5 ps, cooled it to 1400 K in 9 ps and then to 100 K, and relaxed it. r²SCAN at 500 eV (PAW, Γ point, dipole correction) then relaxed it for up to 12 steps, towards 0.12 eV/Å. Atoms tagged 0 stayed where the potentials put them, and those tagged 2 moved as one body. The undoped stacks' and crystalline oxides' values were calculated beforehand in the DFT code, with the same PAW files. A threshold shift is the vacuum step of a blank, which is the same stack with a layer of HfO₂, less this stack's. In trials with Tc alone, at eight cations a cell, no chain of bonds joined the silica to the hafnia in 8 of 11 cells. The shift of such a cell is that of two separate faces with the oxide between them, and not of a bonded gate stack. The blank's layer has as many cations as this one. What HSE06 adds to the blank is taken from a blank with eight. No cell was tested for whether bonds still join the silica to the hafnia.", "check_against_measurements": "At this dose the method failed its check. With La, Al and Y, mean shifts from the blank were 0.37 V off, where predicting no shift gives 0.29, though the three came out in the measured order. From the stack with no layer, which wasn't the check's zero, they were 0.20 V off. The measured values were interpolated or scaled from other doses, and the other elements and quantities are unchecked at this one. No measured shift was compared for Na. No measured shift was compared for Tc.", "limits": "There is no silicon channel, gate metal or fixed charge, and the layer was put at the interface by hand. The potentials have no explicit long-range electrostatics. PET-MAD's energies favour large dipoles more than r²SCAN's do, so it probably exaggerates differences between layers. The slab's free faces can set its gap. The melt's height is fixed by an assumed volume for each oxide, which the added thickness mostly repeats.", "note": "This is one small glass. Its step scatters from glass to glass by 0.6 to 1.2 V, depending on the layer, so only the mean of many is a prediction. A state's shares are as the DFT code divides it among the atoms, and another division would give other shares.", "zero_of_the_shifts": "The blank only adds HfO₂ to HfO₂, which should shift nothing, yet its vacuum step lies 0.41 ± 0.05 V from that of the stack with no layer, for an unknown cause. So the zero of these shifts is unsure by about that much, and those from the blank were mostly more negative than the measured ones.", "r2SCAN": {"vacuum_step_hafnia_less_silica_eV": -0.199, "slab_gap_eV": 1.55, "highest_filled_state_shares": {"Si": 0.0, "O": 0.95, "Hf": 0.04, "Tc": 0.0, "Na": 0.0}, "lowest_empty_state_shares": {"Si": 0.0, "O": 0.48, "Hf": 0.02, "Tc": 0.5, "Na": 0.01}, "threshold_shift_V": -1.794, "largest_force_left_eV_per_angstrom": 0.444, "dopants": {"Na": {"effective_coordination_number": 4.96, "oxygen_bond_angstrom": 2.368, "share_of_its_oxygens_on_Si": 0.07, "share_of_its_oxygens_on_Hf": 0.44}, "Tc": {"effective_coordination_number": 3.98, "oxygen_bond_angstrom": 1.719, "share_of_its_oxygens_on_Si": 0.0, "share_of_its_oxygens_on_Hf": 0.29}}, "Si_O_Si_bridges": 48, "oxygens_on_one_Si": 0, "O_O_bonds": 0}, "structure_from_the_learned_potentials": {"cell_angstrom": [10.5, 10.5, 32.0], "elements": "Si Si Si O O Si O Si O O O O O Si O Si O Si O O O Si O O Si O O O O O Si Si Si O Si Si O Si O O O O Si O Si O O O O O Si Si O O O Si Si O O O Si O O Si O O O O O O O O O O Hf O Hf Hf Hf O O Hf O O O O O O Hf Hf O Hf Hf O O Hf Hf O O Hf Hf Hf O O O Hf O Hf O Hf Hf O O O O O Hf O O Hf O O O O O O O O O O Hf O O O O O Hf O O Hf O O O Hf Tc O O O O O Na Na O O O O O O O O O Tc Tc O O O O Tc O Na Na O O O Tc O Na Tc O Na", "tags": "011111111000010101011101111100100011001111100111110000000001000010010111211122221121122112212122121221212111221211121122111121211211222121222221111111111111111111111111111111111111", "positions_angstrom": [[6.223, 4.49, 6.479], [6.327, 4.352, 9.561], [8.459, 2.461, 10.424], [4.144, 2.853, 12.258], [9.337, 7.671, 13.15], [1.526, 5.664, 10.677], [0.852, 5.042, 9.351], [0.29, 7.706, 12.439], [0.722, 6.195, 12.019], [4.187, 0.811, 5.829], [7.568, 8.087, 5.93], [6.368, 3.982, 8.007], [7.666, 4.291, 5.731], [5.13, 7.097, 12.305], [9.73, 7.758, 7.412], [4.443, 1.28, 12.0], [4.166, 2.169, 8.023], [7.307, 0.451, 12.062], [9.373, 4.705, 7.666], [8.47, 1.569, 11.795], [3.403, 0.268, 12.827], [2.892, 9.243, 12.496], [4.89, 8.663, 6.284], [1.481, 8.643, 13.222], [7.896, 8.127, 12.497], [7.098, 5.749, 9.718], [7.858, 7.86, 10.887], [6.918, 10.338, 10.616], [3.679, 10.112, 8.122], [10.27, 10.38, 7.139], [7.489, 0.149, 9.144], [9.988, 9.17, 8.153], [6.169, 7.696, 6.739], [6.127, 0.39, 8.304], [6.702, 7.294, 9.868], [4.081, 4.325, 11.577], [9.416, 6.224, 5.382], [9.2, 7.764, 5.877], [9.731, 3.357, 10.059], [2.528, 4.579, 11.284], [4.018, 8.139, 12.875], [0.166, 8.484, 11.027], [1.534, 8.482, 10.129], [8.571, 9.499, 8.83], [10.389, 3.931, 8.678], [5.321, 7.429, 10.725], [8.356, 1.5, 9.123], [7.08, 3.286, 10.502], [2.208, 7.015, 10.069], [7.849, 9.701, 12.921], [9.216, 4.729, 6.036], [3.746, 9.859, 6.502], [6.428, 7.874, 8.363], [5.076, 3.48, 5.874], [2.205, 9.547, 5.962], [0.645, 10.102, 5.806], [0.906, 2.618, 6.137], [0.977, 9.071, 8.773], [0.717, 1.18, 5.334], [4.824, 4.396, 10.141], [3.995, 2.358, 6.403], [5.842, 6.102, 6.441], [2.51, 2.918, 6.011], [4.596, 0.791, 8.785], [4.401, 0.99, 10.386], [0.59, 2.769, 7.757], [10.373, 3.712, 5.46], [2.615, 9.382, 10.907], [10.183, 8.895, 5.111], [6.55, 7.387, 13.09], [5.91, 1.008, 12.637], [4.676, 5.545, 12.506], [9.742, 4.604, 25.067], [7.276, 5.58, 15.383], [4.574, 9.908, 21.673], [1.27, 8.765, 19.532], [0.992, 0.469, 25.36], [6.241, 8.378, 26.457], [2.737, 3.131, 26.459], [6.241, 9.852, 25.068], [0.809, 0.839, 19.421], [9.646, 2.138, 22.816], [6.241, 1.879, 24.874], [9.576, 0.827, 21.229], [6.224, 0.67, 21.282], [4.489, 1.835, 26.832], [0.991, 1.84, 26.832], [4.454, 0.755, 23.222], [6.24, 2.193, 22.69], [9.741, 3.133, 26.459], [2.742, 9.854, 25.073], [9.717, 7.279, 22.692], [6.238, 3.13, 26.459], [2.743, 5.889, 21.33], [0.991, 7.088, 26.833], [9.744, 8.382, 26.461], [5.199, 7.358, 19.675], [2.742, 1.882, 24.874], [5.905, 3.334, 21.005], [4.491, 0.468, 25.359], [4.489, 5.716, 25.352], [7.956, 9.936, 21.54], [6.244, 7.128, 24.87], [4.801, 10.035, 18.671], [7.987, 1.835, 26.83], [0.801, 10.03, 21.35], [7.982, 6.072, 23.203], [2.709, 2.028, 22.728], [7.992, 7.085, 26.826], [0.99, 5.721, 25.356], [6.316, 7.273, 22.805], [0.987, 4.282, 26.886], [8.713, 1.972, 18.648], [0.945, 0.701, 23.108], [4.523, 5.942, 23.225], [4.49, 4.276, 26.88], [1.057, 4.805, 21.594], [1.208, 8.496, 22.597], [9.747, 1.884, 24.876], [2.742, 8.38, 26.459], [8.016, 3.195, 22.725], [6.385, 7.062, 18.253], [9.648, 8.792, 21.213], [7.99, 0.694, 23.222], [7.989, 4.277, 26.882], [9.932, 5.93, 21.251], [9.744, 9.854, 25.072], [7.934, 8.536, 22.972], [0.613, 3.154, 18.127], [6.24, 4.602, 25.067], [2.896, 7.366, 22.72], [1.022, 6.014, 23.248], [4.492, 7.083, 26.826], [2.74, 7.131, 24.872], [9.752, 7.134, 24.873], [2.733, 0.421, 16.945], [7.99, 5.716, 25.355], [4.602, 8.56, 23.178], [2.738, 4.604, 25.071], [7.991, 0.466, 25.359], [4.493, 9.525, 26.884], [7.99, 9.526, 26.885], [0.993, 9.53, 26.889], [4.429, 4.577, 21.57], [8.246, 4.234, 14.849], [4.417, 5.215, 19.329], [9.814, 10.192, 17.193], [6.859, 4.115, 18.147], [0.902, 3.269, 22.932], [4.32, 8.844, 16.058], [2.913, 1.697, 19.282], [5.932, 7.235, 15.947], [9.28, 7.702, 18.153], [5.901, 6.115, 21.13], [10.156, 3.326, 20.662], [7.361, 2.788, 14.981], [8.757, 4.459, 13.243], [4.513, 2.726, 18.112], [3.59, 8.304, 20.918], [4.417, 3.232, 23.078], [4.731, 5.006, 16.53], [5.166, 4.311, 18.005], [1.717, 7.487, 18.453], [6.234, 8.642, 21.027], [3.452, 7.441, 18.366], [2.79, 0.468, 21.27], [1.144, 5.967, 18.959], [10.271, 2.24, 19.255], [7.408, 9.079, 16.56], [7.886, 4.782, 21.165], [1.024, 9.788, 15.656], [7.88, 9.953, 19.245], [5.404, 0.862, 16.276], [9.565, 4.201, 15.951], [8.557, 9.208, 17.806], [1.218, 7.852, 16.866], [6.46, 1.575, 19.151], [4.336, 10.276, 16.986], [2.715, 3.34, 21.101], [8.359, 5.761, 17.522]]}, "structure_after_r2SCAN": {"cell_angstrom": [10.5, 10.5, 32.0], "elements": "Si Si Si O O Si O Si O O O O O Si O Si O Si O O O Si O O Si O O O O O Si Si Si O Si Si O Si O O O O Si O Si O O O O O Si Si O O O Si Si O O O Si O O Si O O O O O O O O O O Hf O Hf Hf Hf O O Hf O O O O O O Hf Hf O Hf Hf O O Hf Hf O O Hf Hf Hf O O O Hf O Hf O Hf Hf O O O O O Hf O O Hf O O O O O O O O O O Hf O O O O O Hf O O Hf O O O Hf Tc O O O O O Na Na O O O O O O O O O Tc Tc O O O O Tc O Na Na O O O Tc O Na Tc O Na", "tags": "011111111000010101011101111100100011001111100111110000000001000010010111211122221121122112212122121221212111221211121122111121211211222121222221111111111111111111111111111111111111", "positions_angstrom": [[6.223, 4.49, 6.479], [6.356, 4.341, 9.565], [8.484, 2.442, 10.425], [4.15, 2.846, 12.257], [9.351, 7.634, 13.135], [1.536, 5.658, 10.664], [0.848, 5.049, 9.342], [0.307, 7.686, 12.432], [0.741, 6.18, 12.01], [4.187, 0.811, 5.829], [7.568, 8.087, 5.93], [6.368, 3.982, 8.007], [7.666, 4.291, 5.731], [5.143, 7.073, 12.283], [9.73, 7.758, 7.412], [4.458, 1.275, 11.994], [4.166, 2.169, 8.023], [7.319, 0.422, 12.064], [9.373, 4.705, 7.666], [8.515, 1.481, 11.738], [3.426, 0.251, 12.811], [2.914, 9.238, 12.461], [4.89, 8.663, 6.284], [1.517, 8.613, 13.198], [7.907, 8.088, 12.492], [7.134, 5.737, 9.701], [7.876, 7.844, 10.878], [6.912, 10.316, 10.612], [3.679, 10.112, 8.122], [10.27, 10.38, 7.139], [7.486, 0.148, 9.146], [9.988, 9.17, 8.153], [6.169, 7.696, 6.739], [6.127, 0.39, 8.304], [6.725, 7.278, 9.855], [4.092, 4.313, 11.575], [9.416, 6.224, 5.382], [9.2, 7.764, 5.877], [9.759, 3.321, 10.04], [2.549, 4.574, 11.248], [4.044, 8.137, 12.813], [0.179, 8.472, 11.027], [1.54, 8.477, 10.121], [8.571, 9.499, 8.83], [10.389, 3.931, 8.678], [5.34, 7.389, 10.707], [8.34, 1.504, 9.106], [7.107, 3.276, 10.505], [2.215, 7.012, 10.058], [7.814, 9.651, 12.921], [9.216, 4.729, 6.036], [3.746, 9.859, 6.502], [6.428, 7.874, 8.363], [5.076, 3.48, 5.874], [2.205, 9.547, 5.962], [0.645, 10.102, 5.806], [0.906, 2.618, 6.137], [0.977, 9.071, 8.773], [0.717, 1.18, 5.334], [4.859, 4.395, 10.155], [3.995, 2.358, 6.403], [5.842, 6.102, 6.441], [2.51, 2.918, 6.011], [4.596, 0.791, 8.785], [4.405, 0.995, 10.381], [0.59, 2.769, 7.757], [10.373, 3.712, 5.46], [2.621, 9.386, 10.88], [10.183, 8.895, 5.111], [6.579, 7.292, 13.065], [5.925, 1.01, 12.619], [4.672, 5.53, 12.523], [9.73, 3.626, 24.661], [7.844, 4.878, 15.133], [4.584, 8.938, 21.253], [1.298, 7.788, 19.125], [0.981, -0.509, 24.954], [6.23, 7.399, 26.05], [2.726, 2.153, 26.053], [6.23, 8.873, 24.661], [0.865, -0.108, 19.01], [9.639, 1.156, 22.417], [6.229, 0.901, 24.468], [9.584, -0.113, 20.779], [6.22, -0.281, 20.857], [4.478, 0.856, 26.426], [0.98, 0.861, 26.426], [4.456, -0.228, 22.807], [6.234, 1.226, 22.295], [9.73, 2.155, 26.053], [2.731, 8.876, 24.667], [9.709, 6.311, 22.28], [6.227, 2.152, 26.052], [2.694, 4.919, 20.923], [0.98, 6.109, 26.426], [9.733, 7.404, 26.055], [5.135, 6.371, 19.29], [2.73, 0.903, 24.467], [5.933, 2.399, 20.636], [4.48, -0.511, 24.952], [4.477, 4.738, 24.946], [7.956, 8.967, 21.136], [6.233, 6.15, 24.464], [5.022, 8.556, 18.424], [7.976, 0.856, 26.424], [0.818, 9.066, 20.945], [7.982, 5.103, 22.789], [2.714, 1.05, 22.319], [7.981, 6.106, 26.42], [0.979, 4.742, 24.95], [6.322, 6.313, 22.406], [0.976, 3.303, 26.479], [8.788, 0.998, 18.183], [0.941, -0.286, 22.693], [4.502, 4.962, 22.813], [4.478, 3.297, 26.474], [1.039, 3.83, 21.224], [1.223, 7.526, 22.169], [9.736, 0.905, 24.469], [2.73, 7.402, 26.053], [8.02, 2.218, 22.328], [6.209, 5.676, 17.805], [9.653, 7.84, 20.811], [7.991, -0.282, 22.804], [7.978, 3.299, 26.475], [9.939, 4.975, 20.821], [9.732, 8.876, 24.666], [7.943, 7.574, 22.572], [0.674, 2.197, 17.735], [6.229, 3.623, 24.661], [2.894, 6.38, 22.324], [0.994, 5.046, 22.851], [4.481, 6.104, 26.419], [2.728, 6.153, 24.466], [9.74, 6.155, 24.467], [3.106, -0.53, 16.916], [7.978, 4.738, 24.948], [4.587, 7.593, 22.758], [2.727, 3.625, 24.664], [7.98, -0.512, 24.953], [4.482, 8.546, 26.478], [7.978, 8.548, 26.478], [0.982, 8.551, 26.483], [4.417, 3.618, 21.144], [8.786, 3.632, 14.355], [4.368, 4.332, 18.969], [9.75, 9.339, 16.666], [7.088, 3.226, 17.855], [0.892, 2.279, 22.536], [4.644, 8.058, 15.631], [2.945, 1.03, 18.823], [6.061, 6.17, 15.489], [9.344, 6.867, 17.836], [5.897, 5.168, 20.75], [10.153, 2.375, 20.239], [7.956, 2.149, 14.417], [9.084, 4.052, 12.73], [4.687, 2.109, 17.803], [3.616, 7.285, 20.494], [4.4, 2.256, 22.657], [5.029, 4.112, 16.035], [5.43, 3.662, 17.615], [1.673, 6.603, 17.924], [6.263, 7.66, 20.634], [3.397, 6.49, 17.859], [2.81, -0.505, 20.836], [1.025, 5.081, 18.295], [10.311, 1.28, 18.851], [7.359, 8.009, 16.259], [7.868, 3.828, 20.781], [1.24, 9.301, 15.579], [7.913, 9.057, 18.82], [5.811, -0.083, 16.544], [10.231, 3.506, 15.256], [8.585, 8.325, 17.39], [1.206, 7.14, 16.372], [6.574, 0.978, 18.856], [4.664, 9.227, 16.85], [2.701, 2.37, 20.701], [8.617, 4.818, 17.318]]}, "run_times": ["melt and quench of 2 cells with the learned potential PET-MAD, 64 runs (180 atoms): 3,535 to 6,091 s each on 4 vCPUs (AMD EPYC).", "r²SCAN relaxation, 128 runs (180 atoms): 208 to 1,401 s each on 16 vCPUs (AMD EPYC, Intel Xeon).", "HSE06 single point (180 atoms): 2,008 s on 16 vCPUs (AMD EPYC)."]}